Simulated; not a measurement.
{"formula": "Rb2Cu(CO3)2", "space_group": "C2/m", "property": "electric field gradients and quadrupole couplings", "method": {"name": "r²SCAN+U (U = 3 eV on Cu)", "program": "dft", "known_error": "In our tests on 74 crystals, none a known magnet or with a U, 83 quadrupole couplings lay typically 10% from the measured ones, but small ones can be far off, and in four salts with nearly degenerate d orbitals Fe's Mössbauer splittings were mostly 1.6 to 3 times too large."}, "notes": ["The gradients are for atoms at rest. Vzz is the tensor's principal value of largest size. A coupling is the size of eQVzz/h, for the isotope's tabulated quadrupole moment Q (Stone, IAEA, INDC(NDS)-0833, 2021). A site's number counts its element's sites in the structure's order.", "The gradients are those of the magnetic state, whose order, uneven filling of the orbitals or slight distortion can give a site a gradient or an asymmetry that the structure's symmetry forbids. Where it makes a site's atoms differ, the largest is given. An NQR line leaves out the hyperfine field of that order, which would split it.", "The remaining notes are on the crystal's structure and ground state.", "In our tests on ten oxides and oxychlorides of divalent Cu, the gap in r²SCAN with a U missed measured ones by 0.4 eV on average, and was from 1.0 too narrow to 0.4 too wide.", "r²SCAN+U can choose the wrong magnetic order, or give one to a crystal that really has none."], "caution": "Some of these results are doubtful; see the notes after them.", "structure": {"cell": {"a": 11.786, "b": 4.919, "c": 6.527, "beta": 117}, "sites": [["Rb", "4i", 0.1893, 0, 0.6894], ["Cu", "2a", 0, 0, 0], ["C", "4i", 0.4943, 0, 0.2097], ["O", "4i", 0.3783, 0, 0.1583], ["O", "8j", 0.0594, 0.2747, 0.2407]], "relaxed_in": "r²SCAN+U (U = 3 eV on Cu)", "starting_structure": "a calculated one from the Alexandria database"}, "values": {"sites": {"Rb": {"Vzz_1e21_V_per_m2": 2.74, "asymmetry": 0.61, "isotope": "87Rb", "quadrupole_coupling_size_MHz": 8.84, "highest_NQR_line_MHz": 4.68}, "Cu": {"Vzz_1e21_V_per_m2": -7.39, "asymmetry": 0.03, "Vzz_axis": "at 86° to its shortest bond (to O)", "isotope": "63Cu", "quadrupole_coupling_size_MHz": 39.3, "highest_NQR_line_MHz": 19.6}, "C": {"Vzz_1e21_V_per_m2": 2.99, "asymmetry": 0.39}, "O1": {"Vzz_1e21_V_per_m2": -13.2, "asymmetry": 0.64, "isotope": "17O", "quadrupole_coupling_size_MHz": 8.16, "highest_NQR_line_MHz": 2.29}, "O2": {"Vzz_1e21_V_per_m2": 12.8, "asymmetry": 0.94, "isotope": "17O", "quadrupole_coupling_size_MHz": 7.93, "highest_NQR_line_MHz": 2.12}}}, "ground_state": {"method": "r²SCAN+U", "program": "dft", "energy_above_hull_meV_per_atom": 12, "magnetic_order": "antiferromagnetic"}, "notes_on_the_results": {"notes": ["By Löwdin's projections, Cu's d orbitals hold 9.30 electrons, and dxy + dx²−y² − (dxz + dyz)/2 − dz² is −0.60, with z along the axis of Vzz. These counts move charge from anions to cations, so they compare only between sites with like neighbours, and to about 0.03 electron. A positive imbalance makes Vzz more positive, but uneven p orbitals, which aren't counted, often outweigh it.", "Where the asymmetry is near 1, Vzz's sign and axis say little.", "The remaining notes are on the crystal's structure and ground state.", "The crystal lies 12 meV per atom above another structure of this formula, one built by analogy with a form of K₂CuC₂O₆, in space group Fdd2.", "The electrons with a U may settle in several states, and this is the lowest that a search found in this cell."]}, "run_times": {"this_property": ["r²SCAN+U single point with electric field gradients (22 atoms, 120 k-points, spin-polarised): 20 s on 16 vCPUs (AMD EPYC).", "r²SCAN+U single point (22 atoms, 120 k-points, spin-polarised): 26 s on 16 vCPUs (AMD EPYC).", "Together these used 12 vCPU-minutes."]}}